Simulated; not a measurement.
{"formula": "K7SrLu2B15O30", "space_group": "R32", "property": "relaxed structure and formation energy", "method": {"name": "r²SCAN", "program": "dft", "known_error": "On oxides and halides in our tests, it missed measured formation enthalpies by 0.07 eV per atom and volumes by 1% on average. Its competing phases and elements may have used any of our builds. Put on one zero, their energies agreed within 0.13 meV per atom in nine of ten, but about one magnetic run in fifty ended in another state."}, "notes": ["A learned potential took the relaxation's first steps, and DFT finished it. No distortion of lower symmetry was looked for, except any that an order of spins or orbitals brings, so the crystal may be unstable against one.", "The hull is built from a list of measured and predicted phases of these elements, in the same method. Most of those were relaxed by a learned potential and then loosely by DFT, which in a few left the potential's cell as it was.", "A label such as K1 counts that element's sites, in the structure's order.", "Our list of phases has no other structure of this formula, so none was compared.", "The gap in r²SCAN is typically 20 to 30% too narrow, by our tests."], "values": {"formation_energy_eV_per_atom": -2.735, "energy_above_hull_meV_per_atom": 0, "cohesive_energy_eV_per_atom": 6.27, "band_gap_eV": 4.93, "gap_is_direct": true, "least_direct_gap_eV": 4.93, "density_g_per_cm3": 2.99, "volume_Å3_per_atom": 13.65, "magnetic_order": "none", "dimensions_of_bonding": 3, "is_polar": false, "nearest_neighbours_Å": {"B–O": 1.33, "Lu–O": 2.17, "Sr–O": 2.51, "K–O": 2.7}, "neighbours": {"K1": "6 O at 2.70 Å [6 more O at 3.58 Å]", "K2": "8 O (6 at 2.80 to 2.90 and 2 at 3.27 Å) [4 more O at 3.77 to 3.79 Å]", "K3": "8 O at 2.76 to 3.16 Å", "Sr": "6 O at 2.51 Å", "Lu": "6 O (3 at 2.17 and 3 at 2.29 Å) [LuO₆ octahedron, angles 78 to 106°]", "B1": "4 O at 1.47 Å", "B2 and B3": "3 O at 1.33 to 1.41 Å", "O1 and O3": "2 B at 1.38 to 1.47 Å (125° apart) and 2 K at 2.70 to 2.92 Å", "O2": "2 B at 1.41 Å (122° apart) and 2 K at 3.16 and 3.27 Å", "O4": "1 B at 1.34 Å, 1 Lu at 2.29 Å, 1 Sr at 2.51 Å and 1 K at 2.90 Å", "O5": "1 B at 1.33 Å, 1 Lu at 2.17 Å and 2 K at 2.80 and 2.84 Å"}, "shortest_distances_of_other_pairs_Å": {"K–B": 3.27, "Sr–Lu": 3.45, "K–Lu": 3.87}, "lowest_mixture_of_other_formulas": [{"formula": "K2B4O7", "space_group": "P-1", "share_of_atoms": 0.63, "formation_energy_eV_per_atom": -2.569, "structure_is_from": "the Materials Project"}, {"formula": "LuBO3", "space_group": "C2/c", "share_of_atoms": 0.151, "formation_energy_eV_per_atom": -3.334, "structure_is_by_analogy": true}, {"formula": "KBO2", "space_group": "R-3c", "share_of_atoms": 0.121, "formation_energy_eV_per_atom": -2.467, "structure_is_from": "the Materials Project"}, {"formula": "Sr3Lu(BO3)3", "space_group": "R-3", "share_of_atoms": 0.097, "formation_energy_eV_per_atom": -3.179, "structure_is_by_analogy": true}], "energy_above_that_mixture_meV_per_atom": -3}, "measured": ["Measured at an unlisted temperature: a = 13.021 Å and c = 15.297 Å (Mutailipu et al., Journal of the American Chemical Society, 2017; COD 4126811). The relaxed volume is 0.2% larger. In the measured cell, the relaxed fractional coordinates put every atom within 0.11 Å of its measured place.", "Measured: volume 13.61 Å³/atom (296 K, diffraction)."], "structure": {"cell": {"a": 13.036, "c": 15.299}, "sites": [["K", "3a", 0, 0, 0], ["K", "9d", 0.5119, 0, 0], ["K", "9e", 0.537, 0, 0.5], ["Sr", "3b", 0, 0, 0.5], ["Lu", "6c", 0, 0, 0.2747], ["B", "9d", 0.2516, 0, 0], ["B", "18f", 0.0799, 0.5324, 0.2816], ["B", "18f", 0.0978, 0.2266, 0.1343], ["O", "18f", 0.0031, 0.1871, 0.0781], ["O", "18f", 0.0064, 0.5298, 0.2134], ["O", "18f", 0.0361, 0.4388, 0.3392], ["O", "18f", 0.042, 0.8983, 0.6229], ["O", "18f", 0.0608, 0.8987, 0.2007]], "relaxed_in": "r²SCAN", "before_relaxation": {"source": "a measured one from the Crystallography Open Database", "space_group": "R32", "cell": {"a": 13.021, "c": 15.297}, "sites": [["K", "3a", 0, 0, 0], ["K", "9d", 0.5109, 0, 0], ["K", "9e", 0.5374, 0, 0.5], ["Sr", "3b", 0, 0, 0.5], ["Lu", "6c", 0, 0, 0.2753], ["B", "9d", 0.2477, 0, 0], ["B", "18f", 0.0798, 0.5305, 0.2807], ["B", "18f", 0.0972, 0.2264, 0.1355], ["O", "18f", 0.0043, 0.1837, 0.0782], ["O", "18f", 0.0084, 0.5241, 0.2098], ["O", "18f", 0.0325, 0.4384, 0.3398], ["O", "18f", 0.0477, 0.9034, 0.6221], ["O", "18f", 0.0628, 0.8983, 0.203]]}}, "notes_on_the_results": {"notes": ["Through its 6 O, Sr shares faces with 2 Lu, and corners with 6 B. Through its 6 O, Lu shares a face with 1 Sr, and corners with 6 B. Through its 4 O, B1 shares corners with 4 B (B–O–B 125°). Through its 3 O, B2 shares corners with 1 Sr, 1 Lu and 2 B (B–O–B 122 to 125°). Through its 3 O, B3 shares corners with 1 Lu and 2 B (B–O–B 122 to 125°). That count leaves out K.", "The formation energy is relative to bcc K, fcc Sr (ferromagnetic in r²SCAN, unlike the real metal; the moments lower that metal by about 8 meV per Sr atom), hcp Lu (ferromagnetic in r²SCAN, unlike the real metal; the moments lower that metal by about 25 meV per Lu atom), α-rhombohedral B and O₂ molecules.", "The relaxed crystal is itself among the listed phases, and the Materials Project or the COD lists a sample in its space group.", "No moments survive from a start with parallel spins.", "The band gap is direct, at Γ."]}, "run_times": {"relaxation_and_ground_state": ["The learned potential PET-MAD, first guess at the structure, which DFT may not use (55 atoms): 31 s on 4 vCPUs (AMD EPYC).", "r²SCAN single point, 2 runs (55 atoms): 17 s (3×3×3 k-mesh, spin-polarised) and 25 s (54 k-points) on 16 vCPUs (AMD EPYC).", "r²SCAN relaxation (55 atoms, 3×3×3 k-mesh, 6 steps): 25 s on 16 vCPUs (AMD EPYC).", "r²SCAN single point with band energies, 3 runs (55 atoms, 3×3×3 k-mesh): from 15 s (bands at 3 k-points) to 33 s (bands at 27 k-points) on 16 vCPUs (AMD EPYC), summing to 63 s.", "Together these used 37 vCPU-minutes."]}}